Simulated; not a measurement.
{"formula": "Cu2BeSnTe4", "space_group": "I-4", "property": "Pockels effect", "method": {"name": "r²SCAN perturbation theory for χ⁽²⁾, the Raman tensors and the Born charges, and r²SCAN+rVV10 finite displacements for the vibrations at Γ, in a clamped cell at 0 K and at low optical frequency", "program": "The DFT code, with our own scripts for combining those by Veithen, Gonze and Ghosez's formula", "known_error": "The error of these figures isn't known, since our tests against measurement counted no such run."}, "notes": ["Copper's filled 3d levels lie too high in r²SCAN, which often makes the gap far too narrow, so the electrons' response may be several times too large.", "If spin–orbit coupling, which this response leaves out, makes the real gap narrower than r²SCAN's is without it, the electrons' response is probably larger, and if it closes or inverts the gap these values don't hold.", "The remaining notes are on the crystal's structure and ground state.", "The ground state's two gaps alone don't show whether spin–orbit coupling has inverted the bands.", "r²SCAN+rVV10 puts Cu's and Ag's filled d levels too high, so such a compound's gap is typically 0.6 to 1.1 eV too narrow, and can close.", "With spin–orbit coupling a gap in r²SCAN+rVV10 is usually too narrow, unless the bands are inverted, so it needn't be nearer the real one than the gap without."], "caution": "Some of these results are doubtful; see the notes after them.", "structure": {"cell": {"a": 5.992, "c": 11.874}, "sites": [["Cu", "2a", 0, 0, 0], ["Cu", "2c", 0, 0.5, 0.25], ["Be", "2b", 0, 0, 0.5], ["Sn", "2d", 0, 0.5, 0.75], ["Te", "8g", 0.2251, 0.259, 0.3866]], "relaxed_in": "r²SCAN+rVV10", "starting_structure": "a calculated one, made by putting other elements into a structure from the Materials Project or the Crystallography Open Database and relaxing it with the learned potential PET-OMat"}, "values": {"largest_r_pm_per_V": null, "largest_n3r_pm_per_V": null, "largest_n3r_over_the_permittivity_along_the_field_pm_per_V": null}, "ground_state": {"method": "r²SCAN+rVV10", "program": "dft", "energy_above_hull_meV_per_atom": 15, "magnetic_order": "none"}, "notes_on_the_results": {"notes": ["This run failed a check, so its figures are only in these notes, as calculated, and aren't given as values. In r²SCAN+rVV10 the gap is only 0.26 eV, under our limit of 0.3 eV, below which a response of third order may be far off. In r²SCAN+rVV10 the least direct gap is only 0.48 eV, under our limit of 0.7 eV, below which a response of third order depends strongly on the gap, and may not be converged.", "The electrons' response keeps r²SCAN's own gap, which is about 0.3 eV on its k-mesh, though a mesh can miss the band edges. The cell is clamped, as above its acoustic resonances, so the part that a piezoelectric strain adds is left out.", "r in pm/V, with its electrons' and its ions' parts in brackets, and x, y and z along a, b and c: r₆₃ = +8.92 (+8.33, +0.60), r₄₁ = +8.91 (+8.47, +0.44), r₁₃ = −2.87 (−2.96, +0.08), r₅₁ = −2.55 (−3.01, +0.45), and symmetry gives the rest.", "The largest coefficient for any polarisation of the light and direction of the field is 10.7 pm/V, for light polarised at θ = 55° from z and φ = −36° from x, and a field at θ = 54° from z and φ = −38° from x. The clamped permittivity along that field is 14.7.", "Of that coefficient, taken as positive, the electrons give +10.3 pm/V and the ions +0.44. The ions' largest parts come from the vibrations at 184 cm⁻¹ (−0.44 pm/V, with its kinetic energy 53% on Sn and 46% on Te), 80 cm⁻¹ (+0.42 pm/V, with 63% on Te, 21% on Cu and 15% on Sn) and 175 cm⁻¹ (+0.36 pm/V, with 62% on Cu and 31% on Te).", "The electrons' refractive index n at low frequency is 3.640 for light polarised across c and 3.608 along it. A field E changes the refractive index n by −n³rE/2.", "The product n³r reaches 514 pm/V, for about the same light and field as r.", "The ratio of n³r to the clamped permittivity along the field reaches 34.9 pm/V, for about the same light and field as r."]}, "run_times": {"this_property": ["r²SCAN DFPT Raman tensors and χ⁽²⁾ with their ground state (8 atoms, 4×4×4 k-mesh, 7×7×7 k-mesh for the density and further k-points of its own for the field's response): 40 min on 16 vCPUs (Intel Xeon).", "r²SCAN+rVV10 finite-difference Γ-point phonons with their ground state (8 atoms, 200 k-points): 2.2 min on 16 vCPUs (Intel Xeon).", "r²SCAN DFPT permittivity and Born charges with their ground state (8 atoms, 200 k-points, further k-points of its own for the field's response): 9.4 min on 4 vCPUs (Intel Xeon Platinum 8488C).", "Together these used 12 vCPU-hours."]}}